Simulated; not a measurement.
{"formula": "Ta2Se3", "space_group": "C2/m", "property": "Bader charges", "method": {"name": "r²SCAN+rVV10, with Bader's analysis of the density", "program": "our DFT code", "known_error": "In our tests on over 100 crystals, our DFT code's and VASP's mean charges of an element differed by 0.01 e in the median, and by about 0.3 e at most, in perchlorates, where our DFT code's match a calculation with all the electrons."}, "notes": ["Sites are numbered by element in the order of the structure's list, and are given only where an element's atoms differ by 0.05 e or more.", "A Bader charge is not an oxidation state: in a salt it's usually smaller, and in an alloy it also counts how the atoms share the space.", "Our own script averages the atoms' charges, and gives any maximum of the density on a bond between two like atoms of a non-metal or metalloid to those atoms.", "Electrons between the atoms, as in an electride, count as an atom's unless the density has a maximum there.", "The values leave out spin–orbit coupling."], "caution": "The crystal's structure or ground state is in some doubt; see the notes after the results.", "structure": {"cell": {"a": 13.468, "b": 3.329, "c": 11.851, "beta": 123.22}, "sites": [["Ta", "4i", 0.086, 0, 0.1411], ["Ta", "4i", 0.2543, 0, 0.6066], ["Se", "4i", 0.0799, 0, 0.3533], ["Se", "4i", 0.3171, 0, 0.2886], ["Se", "4i", 0.3964, 0, 0.0271]], "relaxed_in": "r²SCAN+rVV10", "starting_structure": "a calculated one from the Alexandria database"}, "values": {"mean_charges_e": {"Ta": 1.28, "Se": -0.85}, "charges_of_unlike_sites_e": {"Ta1": 1.33, "Ta2": 1.22, "Se1": -0.91, "Se2": -0.82, "Se3": -0.83}, "mean_basin_volumes_Å3": {"Ta": 14.7, "Se": 27.3}}, "ground_state": {"method": "r²SCAN+rVV10", "program": "our DFT code", "energy_above_hull_meV_per_atom": 18, "magnetic_order": "none"}, "notes_on_the_results": {"notes": ["The remaining notes are on the crystal's structure and ground state.", "Another structure of this formula, one built by analogy with a form of Nb₂Te₃, in space group C2/m too but with its atoms arranged differently, lies 16 meV per atom below the crystal.", "Another structure of this formula, one from the Materials Project in space group P2_1/m, lies 11 meV per atom below the crystal."]}, "run_times": {"this_property": ["Our DFT code, r²SCAN+rVV10 single point with Bader charges (10 atoms, 432 k-points): 22 s on 16 vCPUs (AMD EPYC)."]}}